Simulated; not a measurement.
{"formula": "MgS2O7", "space_group": "P-1", "property": "point defect", "of": {"defect": "Mg vacancy", "site": ["Mg", "1a", 0, 0, 0]}, "method": {"name": "r²SCAN supercell at one k-point, searched from several starting structures in PBEsol, corrected for its size, and set against HSE06's band edges", "program": "VASP 6.6.1, with our DFT code for the band edges and the permittivity, and pydefect 0.10.1 for the correction", "known_error": "This sort of defect wasn't checked systematically, but donors' levels deeper than 0.1 eV were 0.4 eV from measured ones on average, and anion vacancies' 0.6 eV, and localised holes were up to 0.8 eV too deep; formation energies were 0.5 eV off for Schottky and Frenkel pairs, nearly all in halides, and a like calculation of neutral oxygen vacancies was 0.8 eV off."}, "notes": ["The remaining notes are on the crystal's structure and ground state.", "The gap in r²SCAN is typically 20 to 30% too narrow, by our tests."], "caution": "Some of these results are doubtful; see the notes after them.", "structure": {"cell": {"a": 4.912, "b": 6.978, "c": 8.241, "alpha": 92.39, "beta": 94.72, "gamma": 105.92}, "sites": [["Mg", "1a", 0, 0, 0], ["Mg", "1h", 0.5, 0.5, 0.5], ["S", "2i", 0.0032, 0.6427, 0.2661], ["S", "2i", 0.3689, 0.7506, 0.811], ["O", "2i", 0.0885, 0.8072, 0.1643], ["O", "2i", 0.1597, 0.3208, 0.6034], ["O", "2i", 0.159, 0.8596, 0.8199], ["O", "2i", 0.2175, 0.5245, 0.8624], ["O", "2i", 0.2308, 0.5571, 0.3155], ["O", "2i", 0.3969, 0.1894, 0.0633], ["O", "2i", 0.4464, 0.7294, 0.6469]], "relaxed_in": "r²SCAN", "starting_structure": "a calculated one from the Materials Project"}, "values": {"host_band_gap_eV": 7.86, "stable_charges": [0, -1, -2], "further_charges_may_be_stable": true, "transition_levels": [{"charges": "0/-1", "above_valence_band_eV": null, "below_conduction_band_eV": null}, {"charges": "-1/-2", "above_valence_band_eV": 3.15, "below_conduction_band_eV": 4.72, "kind": "hole localised at the defect"}], "formation_energy_with_fermi_level_at_valence_band_top_eV": {"0": null, "-1": 4.39, "-2": 7.54}, "formation_energy_with_fermi_level_in_mid_gap_eV": -0.32, "growth_for_these_energies": {"favours_the_defect": "most", "chemical_potentials_from_elements_at_0_K_eV": {"Mg": -7.89}, "in_equilibrium_with": ["O₂ gas at 1000 K and 1 bar", "solid SO₃ from the Materials Project"]}, "opposite_growth": {"chemical_potentials_from_elements_at_0_K_eV": {"Mg": -5.82}, "in_equilibrium_with": ["elemental S", "solid MgSO₄ from the Materials Project"], "adds_to_formation_energy_eV": 2.07}, "unpaired_electrons": {"-1": 1, "-2": 0}, "capture_of_a_carrier": {"charge_before": -1, "captures": "electron", "zero_phonon_line_eV": 4.72, "relaxation_energy_eV": 1.67, "mean_phonon_energy_meV": 101, "huang_rhys_factor": 16.5, "classical_barrier_to_nonradiative_capture_eV": 1.4, "emission_peak_if_radiative_eV": 3.05, "emission_width_at_300_K_eV": 0.99}}, "ground_state": {"method": "r²SCAN", "program": "our DFT code", "energy_above_hull_meV_per_atom": 0, "magnetic_order": "none"}, "notes_on_the_results": {"notes": ["Charges from +2 to −2 were calculated, in a supercell of 60 atoms whose images lie 9.6 Å apart. There, at one mean-value k-point, away from Γ, VASP relaxed 39 defect structures with PBEsol, and then, with r²SCAN, the best at each charge that the defect held. A relaxation stops, often at its first step in the second functional, once it is predicted to gain under 4 meV more in the first or 8 meV in the second, and that gain is counted. One that runs out of steps may have up to 50 meV left. The size correction (after Kumagai and Oba) uses a static permittivity of 3.8 to 5.1 by axis. Of two sites it is on the one that is lowest at a charge of −2, by 0.47 eV in PBEsol. Its other charges were started only there, and on another site its levels may differ.", "Aligned by the mean electrostatic potential, HSE06's valence-band top lies 0.87 eV below r²SCAN's, and its conduction-band bottom 0.44 eV above r²SCAN's, whose gap is 6.55 eV with the supercell's settings. Unless it is said below, a deep level stays put while those edges move, so its depth changes by that edge's shift.", "The level (0/−1) isn't given: a further hole may well be held like the one before it, but this method can't show how deeply. At the level (−1/−2) the hole is localised on a single O (one with 1 S neighbour). Its energy is taken from the orbital that it empties, in the distorted cell with that orbital filled, since r²SCAN would spread it out, and moves with the valence-band top from r²SCAN to HSE06. It isn't known whether the defect can turn positive.", "At a charge of −2, its 6 nearest O (at first 2.05 Å away) move about 0.1 Å outwards. At a charge of −1 the defect has the localised hole. 71% of its orbital is on one O, with 27% in all on two more O nearby. The first O's bond to S, of 1.41 Å, lengthens by 0.09 Å.", "At a charge of 0 it or the atoms near it can rearrange, but the best such structure that was found misses being stable by 0.39 eV where it comes nearest: one O atom nearby moves 1.3 Å, and then has 1 O at 1.49 Å and 1 S at 1.61 Å, while 2 other O atoms move 0.7 to 1.3 Å towards the site.", "At a charge of −1 the defect can capture an electron from the conduction-band bottom, which frees 4.72 eV. The atoms then move, by 2.0 amu^½ Å in mass-weighted distance, and give 1.67 eV to phonons, so the emission peaks at 3.05 eV. Of that relaxation, 0.52 eV is the correction for the cell's size, mostly for the ions' polarisation beyond it. The motion and its forces are only those within the cell. By the forces that set off that motion, the phonons' mean energy is 101 meV, and so the Huang–Rhys factor is 16. That makes the band 0.97 eV wide at half its height in the cold, and 0.99 eV at 300 K. The two states' parabolas cross 1.4 eV up, which is the classical barrier to capture without light. Any error in HSE06's gap passes into these energies. Stiff modes rule the phonons' mean energy, so the Huang–Rhys factor is a lower bound. The electron is taken from its band's edge, though by this method it first traps itself in this crystal, by 3.31 eV, which would lower the zero-phonon line by as much. In our tests in GaN, this method's emission peaks were 0.15 to 0.9 eV too low.", "At a charge of +2 and 0 at least one starting structure didn't settle, or rearranged the whole cell, and is left out. At a charge of 0 or above, the vacancy's holes can bond the anions around it in many ways. So further starting structures brought those anions together, or moved one towards the empty site. The most promising new structures, if any, were also relaxed in r²SCAN, and count where it finds them clearly lower. A still lower one isn't ruled out.", "These further numbers aren't settled. A state at a charge of +1 isn't counted, since this method can't put a further, loosely held hole on the same footing as the trapped first one. If it is counted, then by r²SCAN's own states, at +2, +1, 0, −1 and −2, without the trapped one, the metastable (0/−1) lies 0.74 eV above the valence-band top, and (+1/−1) lies 0.90 eV above the valence-band top.", "By this method a hole also traps itself in the perfect crystal, by 1.07 eV, so no more than the rest of its depth binds it to the defect.", "These numbers aren't settled, and are only for information. With the Fermi level at the valence-band top, the formation energy came out at 4.14 eV or less at a charge of 0. A bound isn't a run's energy, but that of the next charge with a weakly bound carrier added.", "O₂ is taken as no richer than at 1000 K and 1 bar, and all else is at 0 K. With the Fermi level less than 4.09 eV below the conduction-band bottom its energy is below zero, so it would form until it had pushed the Fermi level back.", "The size correction reaches 2.0 eV, so the energy at a charge of −2 is less sure. Only the nearest neighbours are listed, so longer bonds may be left out. HSE06 often makes so wide a gap too narrow, by a few tenths of an eV or, in the widest, by over 2 eV, so levels may lie further from one edge or both than is given, and one just inside the true gap may be missed. The edges' error also passes into the formation energies of charged states, and of those with a shallow or localised carrier."]}, "run_times": {"this_property": ["Our DFT code, r²SCAN single point (20 atoms, 40 k-points): 12 s on 4 vCPUs (Intel Xeon 6975P-C).", "Our DFT code, HSE06 single point (20 atoms, 24 k-points): 55 s on 16 vCPUs (Intel Xeon).", "Our DFT code, r²SCAN single point with band energies (20 atoms, 72 k-points, bands at 4 k-points): 14 s on 4 vCPUs (AMD EPYC 9R45).", "Our DFT code, r²SCAN DFPT Γ-point phonons, permittivity and Born charges with their ground state (20 atoms, 40 k-points, further k-points of its own for the field's response): 4 s on one H100 GPU.", "pydefect, finite-size charge corrections, 43 runs: 2 to 4 s each on 4 vCPUs, summing to 1.8 min.", "Its runs, timed or not, include those on the perfect crystal, and any on an element, but not those behind its hull of competing phases."]}}